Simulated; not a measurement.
{"formula": "RbHoGeS3", "space_group": "P2_1/m", "property": "band gap", "method": {"name": "HSE06, without phonons or spin–orbit coupling", "program": "our DFT code", "known_error": "In our tests on six semiconductors with 4f electrons in the core, HSE06's gap was narrower than the measured one, mostly an edge of absorption, by 0.35 eV on average and by up to 0.6."}, "notes": ["HSE06's band edges were sought on its k-mesh, at points where the ground state's bands lie at or near their edges, and where its own levels pointed to a narrower gap. So a place that symmetry doesn't fix is usually taken from those bands, and is only rough.", "Real 4f levels can lie within the gap, and absorb light below it.", "Coordinates of k are in the reciprocal axes of the conventional cell.", "The remaining notes are on the crystal's structure and ground state.", "Ho is calculated as trivalent, with its 4f electrons held in the core, so their moment and levels are left out. Its PAW file is pslibrary's, regenerated with an added f projector that was set by agreement with VASP."], "values": {"band_gap_eV": 1.75, "gap_type": "indirect", "valence_top_at": "near k = (0.06, 0.1, −0.07)", "conduction_bottom_at": "Γ", "least_direct_gap_eV": 1.84, "least_direct_gap_at": "Γ"}, "structure": {"cell": {"a": 8.394, "b": 3.865, "c": 10.75, "beta": 109.98}, "sites": [["Rb", "2e", 0.2359, 0.25, 0.2785], ["Ho", "2e", 0.6365, 0.25, 0.1542], ["Ge", "2e", 0.1322, 0.25, 0.5607], ["S", "2e", 0.1163, 0.25, 0.7709], ["S", "2e", 0.5995, 0.25, 0.8969], ["S", "2e", 0.6708, 0.25, 0.4178]], "relaxed_in": "r²SCAN+rVV10", "starting_structure": "a calculated one from the Open Quantum Materials Database"}, "ground_state": {"method": "r²SCAN+rVV10", "program": "our DFT code", "energy_above_hull_meV_per_atom": 36, "band_gap_eV": 1.37, "magnetic_order_without_4f_moments": "none"}, "notes_on_the_results": {"notes": ["At their nearest, the two edges' k-points lie 0.17 Å⁻¹ apart."]}, "run_times": {"this_property": ["Our DFT code, HSE06 single point with band energies, 2 runs (12 atoms, 48 k-points): 2.9 min (bands at 1 k-point) and 3.2 min (bands at 3 k-points) on 16 vCPUs (Intel Xeon)."]}}